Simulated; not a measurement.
{"formula": "CaC2S2O6F6", "space_group": "R-3", "property": "electric field gradients and quadrupole couplings", "method": {"name": "r²SCAN+rVV10", "program": "dft", "known_error": "In our tests on 74 crystals, 83 quadrupole couplings of various elements lay typically 10% from the measured ones, and within 25% four times in five, though small ones can be far off."}, "notes": ["The gradients are for atoms at rest. Vzz is the tensor's principal value of largest size. A coupling is the size of eQVzz/h, for the isotope's tabulated quadrupole moment Q (Stone, IAEA, INDC(NDS)-0833, 2021).", "The remaining notes are on the crystal's structure and ground state.", "The gap in r²SCAN+rVV10 is typically 20 to 30% too narrow, by our tests."], "structure": {"cell": {"a": 5.236, "c": 31.18}, "sites": [["Ca", "3a", 0, 0, 0], ["C", "6c", 0, 0, 0.2182], ["S", "6c", 0, 0, 0.2773], ["O", "18f", 0.0536, 0.4098, 0.3778], ["F", "18f", 0.0325, 0.254, 0.204]], "relaxed_in": "r²SCAN+rVV10", "starting_structure": "a calculated one from the Materials Cloud three-dimensional crystals database, as copied in the data set Massive Atomic Diversity"}, "values": {"sites": {"Ca": {"Vzz_1e21_V_per_m2": -0.79, "asymmetry": 0.0, "isotope": "43Ca", "quadrupole_coupling_size_MHz": 0.776, "highest_NQR_line_MHz": 0.166}, "C": {"Vzz_1e21_V_per_m2": -3.1, "asymmetry": 0.0}, "S": {"Vzz_1e21_V_per_m2": -0.52, "asymmetry": 0.0, "isotope": "33S", "quadrupole_coupling_size_MHz": 0.87, "highest_NQR_line_MHz": 0.435}, "O": {"Vzz_1e21_V_per_m2": 12.2, "asymmetry": 0.23, "Vzz_axis": "towards a neighbouring S", "isotope": "17O", "quadrupole_coupling_size_MHz": 7.56, "highest_NQR_line_MHz": 2.25}, "F": {"Vzz_1e21_V_per_m2": 27.7, "asymmetry": 0.02}}}, "ground_state": {"method": "r²SCAN+rVV10", "program": "dft", "energy_above_hull_meV_per_atom": 152, "magnetic_order": "none"}, "notes_on_the_results": {"notes": ["By Löwdin's projections, O's p orbital along the axis of Vzz holds 1.46 electrons, and the two across it 1.77 each on average. These counts move charge from anions to cations, so they compare only between sites with like neighbours, and to about 0.03 electron. In our tests such counts followed large changes of a gradient, but not always those of about 10%."]}, "run_times": {"this_property": ["r²SCAN+rVV10 single point with electric field gradients (17 atoms, 196 k-points): 8 s on 16 vCPUs (AMD EPYC).", "r²SCAN+rVV10 single point (17 atoms, 196 k-points): 8 s on 16 vCPUs (AMD EPYC).", "Together these used 4.3 vCPU-minutes."]}}